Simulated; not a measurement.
{"formula": "InBO3", "space_group": "R-3c", "property": "point defect", "of": {"defect": "Mg on In's site"}, "method": {"name": "HSE06 supercell at one k-point, with the atoms held where r²SCAN left them after a search in PBEsol, and corrected for its size", "program": "VASP 6.6.1, with our DFT code for the band gap and the permittivities, and pydefect 0.10.1 for the correction", "known_error": "Only two deep acceptors' levels were checked, which were 0.06 and 0.13 eV deeper than measured; it binds localised holes less deeply than our study in r²SCAN, by up to 2 eV in the widest gaps."}, "notes": ["Charges from +1 to −1 were calculated, in a supercell of 80 atoms whose images lie 9.7 Å apart. There, at one mean-value k-point, away from Γ, VASP relaxed six defect structures with PBEsol, and then, with r²SCAN, the best at each charge that the defect held. A relaxation stops, often at its first step in the second functional, once it is predicted to gain under 4 meV more in the first or 8 meV in the second, and that gain is counted. One that runs out of steps may have up to 50 meV left. The size correction (after Kumagai and Oba) uses a static permittivity of 9.3 to 9.5 by axis.", "Only the nearest neighbours are listed, so longer bonds may be left out.", "The remaining notes are on the crystal's structure and ground state.", "The gap in r²SCAN is typically 20 to 30% too narrow, by our tests."], "caution": "Some of these results are doubtful; see the notes after them.", "structure": {"cell": {"a": 4.841, "c": 15.511}, "sites": [["In", "6b", 0, 0, 0], ["B", "6a", 0, 0, 0.25], ["O", "18e", 0.2844, 0, 0.25]], "relaxed_in": "r²SCAN", "starting_structure": "a measured one from the Crystallography Open Database"}, "values": {"host_band_gap_eV": 4.7, "stable_charges": [0, -1], "further_charges_may_be_stable": true, "transition_levels": [{"charges": "0/-1", "above_valence_band_eV": null, "below_conduction_band_eV": null}]}, "ground_state": {"method": "r²SCAN", "program": "our DFT code", "energy_above_hull_meV_per_atom": 0, "magnetic_order": "none"}, "notes_on_the_results": {"notes": ["VASP then ran HSE06 on two of the defect's structures and on the perfect cell, with the atoms held. Those are the states that were stable in r²SCAN or might become so, and the hybrid hasn't tested any other charge. The valence-band top is the perfect cell's highest level, moved by r²SCAN's step from its k-point to the true top, and the gap of 4.7 eV is HSE06's by our DFT code.", "As the Fermi level rises through the gap, the defect's charge goes from 0 to −1. (0/−1) isn't settled: at a charge of 0, the study in r²SCAN, with self-interaction taken out, traps its hole, and the hybrid binds it less than that study does, and by under 0.6 eV if at all, on a structure from that study. It isn't known whether the defect can turn positive.", "Counting from the valence-band top, the study from r²SCAN's energies, in the same gap, has (0/−1) at 1.23 eV. That study's energy at a charge of 0 isn't plain r²SCAN's, whose self-interaction tends to spread a carrier. The trapped hole's energy is taken from its orbital, as calculated in the same structure without that carrier.", "At a charge of −1, it has 6 O at 2.13 Å, where In had 6 O at 2.17 Å.", "With self-interaction taken out, the study in r²SCAN traps a hole 1.23 eV from the valence-band top, at a charge of 0. Methods can differ by half an eV or more on such a carrier, even on one structure.", "These further numbers aren't settled. A state at a charge of 0 isn't counted, since a carrier is bound less than in r²SCAN with its self-interaction taken out. If it is counted, then by HSE06's own states, at 0 and −1, (0/−1) lies 0.57 eV above the valence-band top.", "No starting structure put a second hole into the first one's distortion, so a state with two may lie lower than any here, which would deepen its level or add one.", "HSE06 often makes so wide a gap too narrow, by a few tenths of an eV or, in the widest, by over 2 eV, so levels may lie further from one edge or both than is given, and one just inside the true gap may be missed."]}, "run_times": {"this_property": ["Our DFT code, r²SCAN single point (10 atoms, 108 k-points): 4 s on 4 vCPUs (AMD EPYC 9R45).", "Our DFT code, HSE06 single point (10 atoms, 4×4×4 k-mesh): 5 s on 16 vCPUs (AMD EPYC).", "Our DFT code, r²SCAN single point with band energies (10 atoms, 196 k-points, bands at 4 k-points): 6 s on 4 vCPUs (Intel Xeon 6975P-C).", "Our DFT code, r²SCAN DFPT Γ-point phonons, permittivity and Born charges with their ground state (10 atoms, 108 k-points, further k-points of its own for the field's response): 21 s on 4 vCPUs (Intel Xeon 6975P-C).", "pydefect, finite-size charge corrections, 11 runs: 2 to 4 s each on 4 vCPUs, summing to 28 s.", "Its runs, timed or not, include those on the perfect crystal, and the semilocal search for the defect's structures."]}}